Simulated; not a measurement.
{"formula": "MnSb3(PO4)6", "space_group": "P1", "property": "Bader charges", "method": {"name": "r²SCAN+U (U = 1.7 eV on Mn), with Bader's analysis of the density", "program": "our DFT code", "known_error": "In our tests on over 100 crystals, our DFT code's and VASP's mean charges of an element differed by 0.01 e in the median, and by about 0.3 e at most, in perchlorates, where our DFT code's match a calculation with all the electrons."}, "notes": ["Sites are numbered by element in the order of the structure's list, and are given only where an element's atoms differ by 0.05 e or more.", "A Bader charge is not an oxidation state: in a salt it's usually smaller, and in an alloy it also counts how the atoms share the space.", "Our own script averages the atoms' charges, and gives any maximum of the density on a bond between two like atoms of a non-metal or metalloid to those atoms.", "The values leave out spin–orbit coupling.", "The remaining notes are on the crystal's structure and ground state.", "In our tests on oxides, the gap in r²SCAN with a U missed measured ones by 0.5 eV on average, and was about as often too wide as too narrow.", "r²SCAN+U can choose the wrong magnetic order, or give one to a crystal that really has none.", "With a U, an order of the d orbitals can distort a crystal far more than it really does."], "caution": "The crystal's structure or ground state is in some doubt; see the notes after the results.", "structure": {"cell": {"a": 8.253, "b": 8.299, "c": 8.8, "alpha": 62.09, "beta": 89.97, "gamma": 60.62}, "sites": [["Mn", "1a", 0, 0, 0], ["Sb", "1a", 0.2098, 0.5802, 0.6294], ["Sb", "1a", 0.4932, 0.0098, 0.4859], ["Sb", "1a", 0.7017, 0.5938, 0.1119], ["P", "1a", 0.0991, 0.0843, 0.2974], ["P", "1a", 0.3153, 0.0802, 0.8133], ["P", "1a", 0.386, 0.5055, 0.3069], ["P", "1a", 0.5989, 0.514, 0.8068], ["P", "1a", 0.8166, 0.8005, 0.3028], ["P", "1a", 0.8922, 0.7933, 0.813], ["O", "1a", 0.0935, 0.672, 0.7904], ["O", "1a", 0.1304, 0.0386, 0.1496], ["O", "1a", 0.1377, 0.885, 0.4779], ["O", "1a", 0.1758, 0.0106, 0.8551], ["O", "1a", 0.195, 0.6576, 0.1671], ["O", "1a", 0.2357, 0.3023, 0.7931], ["O", "1a", 0.2398, 0.147, 0.3253], ["O", "1a", 0.3453, 0.111, 0.6306], ["O", "1a", 0.3734, 0.479, 0.4925], ["O", "1a", 0.4565, 0.448, 0.7944], ["O", "1a", 0.4884, 0.2739, 0.3373], ["O", "1a", 0.5164, 0.917, 0.9602], ["O", "1a", 0.5233, 0.7293, 0.6225], ["O", "1a", 0.5355, 0.5711, 0.2669], ["O", "1a", 0.559, 0.5715, 0.954], ["O", "1a", 0.6146, 0.9125, 0.329], ["O", "1a", 0.7393, 0.904, 0.637], ["O", "1a", 0.8039, 0.3441, 0.8451], ["O", "1a", 0.835, 0.6287, 0.2656], ["O", "1a", 0.836, 0.9745, 0.1563], ["O", "1a", 0.8671, 0.9613, 0.8509], ["O", "1a", 0.8787, 0.6087, 0.9656], ["O", "1a", 0.8901, 0.2734, 0.2588], ["O", "1a", 0.9721, 0.6595, 0.4864]], "relaxed_in": "r²SCAN+U (U = 1.7 eV on Mn)", "starting_structure": "a calculated one from the Alexandria database"}, "values": {"mean_charges_e": {"Mn": 2.02, "Sb": 3.3, "P": 3.91, "O": -1.47}, "charges_of_unlike_sites_e": {"O1": -1.45, "O2": -1.47, "O3": -1.49, "O4": -1.47, "O5": -1.53, "O6": -1.46, "O7": -1.46, "O8": -1.49, "O9": -1.48, "O10": -1.45, "O11": -1.46, "O12": -1.48, "O13": -1.49, "O14": -1.46, "O15": -1.47, "O16": -1.46, "O17": -1.5, "O18": -1.52, "O19": -1.46, "O20": -1.48, "O21": -1.47, "O22": -1.47, "O23": -1.47, "O24": -1.48}, "mean_basin_volumes_Å3": {"Mn": 7.6, "Sb": 8.4, "P": 2.8, "O": 15.7}}, "ground_state": {"method": "r²SCAN+U", "program": "our DFT code", "energy_above_hull_meV_per_atom": 0, "magnetic_order": "ferromagnetic", "kind_of_order_is_decided_in_this_method": false}, "notes_on_the_results": {"notes": ["The basins leave out 4% of the cell, where the density is under 0.001 electrons per bohr³.", "The remaining notes are on the crystal's structure and ground state.", "The crystal's relaxation began in space group R3 with 34 atoms in the primitive cell, and didn't keep that symmetry.", "The magnetic order is undecided, since the lowest states are too close to rank with confidence. The spins lie 8.3 Å or more apart and hardly couple, so they would be paramagnetic at all but the lowest temperatures."]}, "run_times": {"this_property": ["Our DFT code, r²SCAN+U single point with Bader charges (34 atoms, 108 k-points, spin-polarised): 3.0 min on 16 vCPUs (AMD EPYC)."]}}